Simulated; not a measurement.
{"formula": "Pd3SnSb2", "space_group": "P2_1/m", "property": "orbital make-up of the electronic states", "method": {"name": "r²SCAN, with Löwdin's projections of the states", "program": "our DFT code", "known_error": "In our tests on 61 crystals, our DFT code and VASP agreed within 0.05 eV on a centre and 1 point on a share nine times in ten, but another choice of orbitals often changes a share by 10 to 60% of itself, and typically moves a centre by 0.1 eV, or by 0.3 for an early metal's d and 0.7 for a metal's p."}, "notes": ["Our DFT code projects the states on free atoms' orbitals, made orthogonal by Löwdin's method, and our own script averages over energy, so counts and shares are approximate.", "A shell's centre is the mean energy of the middle 80% of its filled states, over all its element's atoms, and its marks are the means around their 10% and 90% points. Its count includes its share of the bonds, so a formally empty shell has one too.", "Energies are from the Fermi level, and states are counted down to −12 eV, or −17 for Sn 5s, Sn 5p, Sb 5s and Sb 5p. A shell may have gaps between its marks, so its centre is a mean and needn't be a level. Weight in a distant band can pull a mark far out, and the centre too.", "Densities of states are of both spins, and are converged to about 5%, except beside narrow peaks and in dips. Those at the Fermi level are averaged over about 0.1 eV, so beside a steep edge they take in its tail.", "The rest of the states lies in shells that aren't named, such as most elements' outer s, or in no orbital, as between the atoms. Most metals' empty p shells aren't projected on, so their neighbours' counts and shares take in part of that weight.", "These states are calculated without spin–orbit coupling, which would split Sb 5p and Sn 5p."], "values": {"filled_shells": {"Pd 4d": {"electrons_per_atom": 9.3, "centre_eV": -3.41, "lower_mark_eV": -5.1, "upper_mark_eV": -1.8}, "Sn 5s": {"electrons_per_atom": 1.5, "centre_eV": -7.26, "lower_mark_eV": -9.4, "upper_mark_eV": -1.7}, "Sn 5p": {"electrons_per_atom": 2.4, "centre_eV": -3.35, "lower_mark_eV": -7.2, "upper_mark_eV": -0.6}, "Sb 5s": {"electrons_per_atom": 1.7, "centre_eV": -9.53, "lower_mark_eV": -11.3, "upper_mark_eV": -2.7}, "Sb 5p": {"electrons_per_atom": 3.2, "centre_eV": -3.62, "lower_mark_eV": -6.2, "upper_mark_eV": -0.7}}, "states_at_the_fermi_level_per_eV_per_atom": 0.44, "mean_states_per_eV_per_atom_in_ranges_from_the_fermi_level": {"−1.5 to 0 eV": 0.49, "−0.3 to 0 eV": 0.48, "0 to 0.3 eV": 0.4, "0 to 1.5 eV": 0.37}, "shares_at_the_fermi_level_percent": {"Sb 5p": 36, "Pd 4d": 31, "Sn 5p": 16, "Sb 5s": 6, "Sn 5s": 5, "the rest": 7}, "states_at_the_fermi_level_per_eV_per_atom_of_its_element": {"Pd 4d": 0.27, "Sn 5s": 0.13, "Sn 5p": 0.42, "Sb 5s": 0.076, "Sb 5p": 0.47}}, "structure": {"cell": {"a": 7.506, "b": 4.148, "c": 7.923, "beta": 98.07}, "sites": [["Pd", "2e", 0.1095, 0.25, 0.0966], ["Pd", "2e", 0.2258, 0.25, 0.4554], ["Pd", "2e", 0.3277, 0.25, 0.8148], ["Sn", "2e", 0.5755, 0.25, 0.3747], ["Sb", "2e", 0.6747, 0.25, 0.9624], ["Sb", "2e", 0.9755, 0.25, 0.6959]], "relaxed_in": "r²SCAN", "starting_structure": "a calculated one from the Alexandria database"}, "ground_state": {"method": "r²SCAN", "program": "our DFT code", "energy_above_hull_meV_per_atom": 80, "magnetic_order": "none"}, "notes_on_the_results": {"notes": ["Within 1.5 eV of the Fermi level the density of states, per eV and atom and averaged over about 0.1 eV, is highest (0.67) at the lower end of that range. Within 1.5 eV of the Fermi level it is lowest (0.33) at the upper end of that range."]}, "run_times": {"this_property": ["Our DFT code, r²SCAN single point with density of states (12 atoms, 225 k-points, 1,296-point k-mesh for the density of states): 1.8 min on 16 vCPUs (Intel Xeon)."]}}